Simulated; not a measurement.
{"formula": "MgTeO4", "space_group": "P2/c", "property": "doping limits", "method": {"name": "r²SCAN supercells of the charged native defects, at one k-point, corrected for their size, and set against HSE06's band edges", "program": "VASP 6.6.1, with our DFT code for the band edges and the permittivity, and pydefect 0.10.1 for the correction", "known_error": "Where two crystals' limits differed by 0.75 eV or more, the one with the lower value had reached the higher measured carrier density in 26 of 26 p-type pairs, mostly against three oxides, and 36 of 47 n-type ones, and in wide gaps the limits can be too hopeful by 0.7 eV or more."}, "notes": ["The limits are from vacancies of Mg, Te and O; interstitial Mg, Te and O; the antisites O on Mg, O on Te, Mg on O, Te on O, Te on Mg and Mg on Te. Net charges are in brackets, with any spin. With its electrons paired, each is taken at its usual charges, or, if it has none, at growing charges of both signs, up to one that is too great for it, and beyond 4 only as far as its ions' full charges lead. Unpaired electrons are tried where one of those states has a level for them. A listed state needn't be the defect's stable one anywhere in the gap, and at a high charge may include carriers that the host traps beside it. The supercell has 96 atoms, and its images lie 10.9 Å apart. There, at one mean-value k-point, away from Γ, VASP relaxed 109 defect structures with PBEsol, and then, with r²SCAN, each defect's best at each charge that it held. A relaxation stops, often at its first step in the second functional, once it is predicted to gain under 4 meV more in the first or 8 meV in the second, and that gain is counted. One that runs out of steps may have up to 50 meV left. The size correction (after Kumagai and Oba) uses a static permittivity of 8.5 to 11.0 by axis.", "A limit is the Fermi level at which the first of these native defects costs nothing, and says nothing of whether a dopant dissolves or is shallow.", "The remaining notes are on the crystal's structure and ground state.", "The gap in r²SCAN is typically 20 to 30% too narrow, by our tests."], "caution": "Some of these results are doubtful; see the notes after them.", "values": {"host_band_gap_eV": 3.62, "p_type_limit_above_valence_band_eV": 1.35, "n_type_limit_below_conduction_band_eV": -0.57, "growth_for_these_limits": "the one that needs the least gas"}, "structure": {"cell": {"a": 4.689, "b": 5.599, "c": 5.038, "beta": 93.11}, "sites": [["Mg", "2e", 0, 0.1525, 0.25], ["Te", "2f", 0.5, 0.6662, 0.25], ["O", "4g", 0.24, 0.1229, 0.5949], ["O", "4g", 0.2818, 0.395, 0.0665]], "relaxed_in": "r²SCAN", "starting_structure": "a calculated one from the Materials Project"}, "ground_state": {"method": "r²SCAN", "program": "our DFT code", "energy_above_hull_meV_per_atom": 0, "magnetic_order": "none"}, "notes_on_the_results": {"notes": ["Aligned by the mean electrostatic potential, HSE06's valence-band top lies 0.88 eV below r²SCAN's, and its conduction-band bottom 0.30 eV above r²SCAN's, whose gap is 2.43 eV with the supercell's settings. These values leave out spin–orbit coupling, which hardly changes the ground state's gap. The chemical potentials are bounded by the crystal's competing phases, calculated in our DFT code with r²SCAN at 0 K, and by O₂ at 1000 K and 1 bar, with free energies from CODATA and the NIST-JANAF tables. Any lower form of its own formula is ignored.", "p-type limit: 1.35 eV, counted from the valence-band top into the gap. With the Fermi level there, Te on Mg (2+) costs nothing. This is with chemical potentials, counted from the elements at 0 K, of −5.38 eV for Mg, −1.35 eV for Te and −0.98 eV for O, in equilibrium with solid Mg₃TeO₆ from the Materials Project and solid Mg₂Te₃O₈ from the Materials Project. By these energies the crystal can't form from O₂ at 1000 K and 1 bar (−1.10 eV for O), so the growth that needs the least of that gas is taken, whether or not it is the best. For p-type doping it is usually the worst.", "In that growth, with the Fermi level at the valence-band top, the formation energies, in the order in which the donors would pin it, are −2.71 eV for Te on Mg (2+), −3.57 eV for Te on Mg (3+, spin 1/2), −4.68 eV for Te on Mg (4+), −1.40 eV for interstitial Mg (2+), −1.30 eV for the O vacancy (2+), −2.95 eV for interstitial Te (5+, spin 1/2), −1.07 eV for Mg on O (3+, spin 1/2), −1.39 eV for Mg on O (4+), −0.29 eV for the O vacancy (+, spin 1/2), −1.42 eV for interstitial Te (6+), −0.70 eV for Te on O (3+, spin 1/2), −0.46 eV for Mg on O (2+), −0.75 eV for Te on O (4+), −0.79 eV for Te on O (5+, spin 1/2), −0.43 eV for interstitial Te (4+), −0.51 eV for Te on O (6+), 1.20 eV for Te on O (2+), 1.69 eV for interstitial Mg (+, spin 1/2), 7.15 eV for O on Mg (2+), 8.11 eV for O on Te (2+, spin 1), 5.73 eV for O on Mg (+, spin 1/2) and 8.51 eV for O on Te (+, spin 3/2). Where a defect costs more at a greater charge, by these energies it never takes that charge with the Fermi level in the gap. Te on Mg (2+) has 6 O at 2.05 to 2.26 Å, where Mg had 6 O at 2.02 to 2.14 Å.", "n-type limit: −0.57 eV, counted from the conduction-band bottom into the gap, and so inside the band. Only with the Fermi level there would the Mg vacancy (2−) cost nothing. In a gap this wide, the error in that edge leaves it open whether n-type doping is hindered. This is in the same growth.", "In that growth, with the Fermi level at the conduction-band bottom, the formation energies, in the order in which the acceptors would pin it, are 1.15 eV for the Mg vacancy (2−), 4.02 eV for Mg on Te (4−), 3.23 eV for Mg on Te (3−, spin 1/2), 9.01 eV for the Te vacancy (6−), 6.84 eV for O on Mg (4−), 8.77 eV for the Te vacancy (5−, spin 1/2), 4.14 eV for interstitial O (2−), 6.38 eV for O on Mg (3−, spin 1/2), 6.78 eV for O on Te (3−, spin 1/2), 9.38 eV for Te on O (4−), 5.35 eV for Mg on O (2−), 5.46 eV for O on Mg (2−), 3.11 eV for the Mg vacancy (−, spin 1/2), 7.48 eV for O on Te (2−), 3.99 eV for interstitial O (−, spin 1/2), 8.37 eV for Te on O (2−), 4.95 eV for O on Mg (−, spin 1/2), 8.61 eV for Te on O (−, spin 1/2) and 8.64 eV for O on Te (−, spin 1/2). Where a defect costs more at a greater charge, by these energies it never takes that charge with the Fermi level in the gap. For O on Te (4−) there is only a rough estimate from PBEsol, by which it would pin the Fermi level later. Around the Mg vacancy (2−), its 6 nearest O (at first 2.02 to 2.14 Å away) move about 0.05 Å outwards.", "HSE06 often falls short in a gap this wide. DD-RSH-CAM, a hybrid whose exact exchange follows the crystal's screening in r²SCAN, puts the band edges 5.3 eV apart, by our DFT code and without spin–orbit coupling. In oxides that is often 0.5 eV or more too wide. With its edges in place of HSE06's, the same defects would give a p-type limit of 2.61 eV and an n-type limit of −0.12 eV. In our tests on four oxides and nitrides, published n-type limits lay within about 0.2 eV of DD-RSH-CAM's, and three p-type ones between the two hybrids'.", "O on Mg (4+), O on Mg (3+), O on Te (4+), O on Te (3+), Te on O (8+) and Te on O (7+) are left out, since each doesn't hold that charge here, and takes electrons from the valence band or from distant atoms. O on Te (6−), O on Te (5−), Mg on O (4−), Mg on O (−), Mg on O (3−) and Te on O (3−) are left out, since each doesn't hold that charge here, and gives electrons to the conduction band or to distant atoms. Whether a defect holds a charge was tested only in PBEsol or r²SCAN, so a state that is left out might be held with the Fermi level between r²SCAN's band edge and HSE06's. The n-type limit lies beyond r²SCAN's own band edge, so such a state could pin the Fermi level sooner. One of the runs for O on Te (4−) gave no usable energy, so a cheaper form may have been missed. A hole or an electron in a wide orbital that is made of a band's own states is taken to move with that band's edge from r²SCAN to HSE06. The formation energies above include that change, which is 1.76 eV for O on Mg (2+) and 0.30 eV for O on Mg (3−, spin 1/2)."]}, "run_times": {"this_property": ["Our DFT code, r²SCAN single point (12 atoms, 72 k-points): 8 s on 4 vCPUs (Intel Xeon Platinum 8488C).", "Our DFT code, HSE06 single point with band energies (12 atoms, 72 k-points, bands at 1 k-point): 50 s on 16 vCPUs (Intel Xeon).", "Our DFT code, r²SCAN single point with band energies (12 atoms, 160 k-points, bands at 4 k-points): 12 s on 4 vCPUs (Intel Xeon).", "Our DFT code, r²SCAN DFPT Γ-point phonons, permittivity and Born charges with their ground state (12 atoms, 108 k-points, further k-points of its own for the field's response): 76 s on 4 vCPUs (AMD EPYC).", "pydefect, finite-size charge corrections, 153 runs: 2 to 4 s each on 4 vCPUs, summing to 6.2 min.", "Our DFT code, r²SCAN DFPT permittivity and Born charges with their ground state (12 atoms, 108 k-points, further k-points of its own for the field's response): 20 s on 4 vCPUs (AMD EPYC 9R45).", "Our DFT code, RPA@r²SCAN dielectric matrix at one q-point with its ground state (12 atoms, 4 k-points, 1,185 empty bands, 150 eV screening cutoff): 18 s on 16 vCPUs (Intel Xeon).", "Our DFT code, DD-RSH-CAM single point (12 atoms, 72 k-points): 37 s on 16 vCPUs (AMD EPYC).", "Our DFT code, DD-RSH-CAM's screened stand-in single point with band energies (12 atoms, 72 k-points, bands at 1 k-point): 34 s on 16 vCPUs (Intel Xeon).", "Its runs, timed or not, include those on the perfect crystal, and any on an element, but not those behind its hull of competing phases."]}}